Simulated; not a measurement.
{"formula": "Li2O", "space_group": "Fm-3m", "property": "the elastic constants, and the bulk, shear and Young's moduli", "method": {"name": "small strains, starting from the crystal as relaxed in vdW-DF3-opt2", "program": "VASP 6.6.1", "run_in": "vdW-DF3-opt2", "as_run": ["VASP strained the relaxed crystal, in vdW-DF3-opt2."], "in_general": "The cell is strained slightly along each independent direction, its atoms are relaxed, and the elastic constants are read from the stresses, in the ground state's own method and magnetic order. The moduli are Hill's means for a dense polycrystal at 0 K. They say how a perfect crystal gives at first, and nothing of when it yields or breaks. Our DFT code, VASP or ABINIT gives the forces and stresses, and our own scripts fit the constants to them. Outside our DFT code they also relax the atoms, and they correct VASP's stress for its cutoff."}, "notes": ["VASP strained the relaxed crystal, in vdW-DF3-opt2."], "structure": {"cell": {"a": 4.589}, "sites": [["Li", "8c", 0.25, 0.25, 0.25], ["O", "4a", 0, 0, 0]], "relaxed_in": "vdW-DF3-opt2", "starting_structure": "a measured one from the Crystallography Open Database"}, "values": {"bulk_modulus_in_GPa": 84, "shear_modulus_in_GPa": 73, "Young's_modulus_in_GPa": 169}, "notes_on_the_results": {"notes": ["Elastic constants in GPa (atoms relaxed under strains of about 1%): C₁₁ = 210, C₁₂ = 20.4, C₄₄ = 61.0.", "A polycrystal, by Hill's mean: bulk modulus 83.5 GPa, shear modulus 72.8 GPa, Young's modulus 169 GPa, Poisson's ratio 0.16."]}, "run_times": {"this_calculation": ["The learned potential PET-OMat, finite-difference Hessian to precondition DFT's relaxation, 2 runs (3 atoms): 10 s each on 4 vCPUs (AMD EPYC).", "VASP, vdW-DF3-opt2 relaxation in a fixed cell for the elastic constants, 2 runs (3 atoms, 9×9×9 k-mesh, 2 steps): 18 to 21 s each on 16 vCPUs.", "Together these used 12 vCPU-minutes."]}}